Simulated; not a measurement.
{"formula": "Hf6PtAl2", "space_group": "P-62m", "property": "optical response and colour of a metal", "method": {"name": "r²SCAN", "program": "dft", "known_error": "In our tests on 21 metals, its reflectance near 633 nm missed the measured one by 4 percentage points in the median, but by 19 to 28 in copper, TiN and AuAl₂, and in an earlier test by 38 in VN."}, "notes": ["The spectrum is that of independent particles, without local fields or spin–orbit coupling. The free electrons' damping isn't calculated, but taken as 0.1 eV. The transitions between bands are smeared by 0.1 eV, and their lifetimes, which would smooth peaks and dips, are left out.", "A reflectance is a flat surface's at normal incidence, and the colour is that of its mirror reflection in daylight. They and ε are means over polarisations. The film is free-standing and has that mean ε, and the sunlight is AM1.5G. The sphere is far smaller than the wavelength, and a value for a range is a mean over photon energy. The dip is the lowest clear local minimum from 390 to 750 nm, and its place is only rough.", "The lowest plasmon is taken as the first energy at which ε₁ rises through zero with an ε₂ under 2, or under 5 if that zero is sharp. The strongest peak of energy loss can lie far higher. Over 8 eV ε₁ often grazes zero, so the plasmon can be many eV wide, and another zero could have counted. Its energy hasn't been tested against measurement."], "caution": "Some of these results are doubtful; see the notes after them.", "structure": {"cell": {"a": 7.919, "c": 3.34}, "sites": [["Hf", "3f", 0.3988, 0, 0], ["Hf", "3g", 0.7331, 0, 0.5], ["Pt", "1a", 0, 0, 0], ["Al", "2d", "1/3", "2/3", 0.5]], "relaxed_in": "r²SCAN", "starting_structure": "a calculated one from the Materials Project"}, "values": {"unscreened_plasma_energy_of_free_electrons_eV": 3.84, "least_unscreened_plasma_energy_over_polarisations_eV": 1.83, "polarisation_of_plasmon_and_onset": "along c", "lowest_plasmon_eV": 16.09, "interband_onset_eV": null, "reflectance_percent": {"450 nm": 53, "550 nm": 50, "633 nm": 49, "650 nm": 49}, "permittivity_at_633_nm": {"ε1": 6.2, "ε2": 20}, "dip_in_reflectance": {"wavelength_nm": 610, "reflectance_percent": 49}, "interband_ε2": {"0.5 eV": 50, "0.75 eV": 29, "1 eV": 21, "1.25 eV": 18, "1.5 eV": 19, "2 eV": 19, "3 eV": 18, "5 eV": 10}, "colour_CIELAB": {"L*": 76, "a*": -1, "b*": -3, "C*": 4}, "sunlight_absorbed_by_an_opaque_piece_percent": 45, "daylight_through_a_10_nm_film_percent": 21, "width_of_hyperbolic_range_eV": 0.0, "absorption_of_a_small_sphere_in_water_um2_per_um3": {"400 to 700 nm": 12, "700 to 1350 nm": 5.7}, "mean_interband_ε2_from_800_to_2500_nm": 25}, "ground_state": {"method": "r²SCAN", "program": "dft", "energy_above_hull_meV_per_atom": 0, "magnetic_order": "none"}, "notes_on_the_results": {"notes": ["The free electrons' plasma energy is 3.84 eV (1.8 across c and 6.1 along c). The plasmon is given for light polarised along c, where the crystal conducts best. That polarisation's ε₁ first rises through zero at 1.80 eV, but with an ε₂ of 12 that is too damped to count as a plasmon. The lowest zero that is sharp, or has little loss, is the plasmon at 16.09 eV.", "Up to 8 eV, the mean ε₂ of the transitions between bands has local peaks of 22 at 2.4 eV and 10 at 5.0 eV. For light polarised along c, the ε₂ of the transitions between bands is already over 1 at 0.3 eV, the lowest energy that is looked at, so no onset is given. A clear window, in which it stays under 1 just above the plasmon, is looked for only where the plasmon lies under 5 eV.", "At 633 nm, depending on the polarisation, it reflects 52% across c and 42% along c, a contrast of 10 points.", "The absorption of a small sphere of it in water has no strong, clear peak between 0.5 and 5 eV, but rises to 47 μm² per μm³ by 5 eV. The sphere's plasmon needs ε₁ near −3.5 and a small ε₂.", "From 0.31 eV to 1.80 eV, ε₁ is negative for one polarisation and positive for another, and that is the widest of several such stretches. But to count as hyperbolic it has to be larger in size than ε₂ in both, and no such range is 0.05 eV wide. Within that stretch it comes nearest at 1.28 eV, where ε is 13 + 22i across c and −12 + 12i along c.", "Its free electrons move almost only along one direction. Such a metal often opens a gap by a Peierls distortion, which needs a larger cell or less symmetry than the relaxation allows."]}, "run_times": {"this_property": ["r²SCAN single point with independent-particle optics (9 atoms, 468 k-points, 88 empty bands): 43 min on 4 vCPUs (AMD EPYC)."]}}